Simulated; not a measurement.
{"formula": "Ca2Zn2P3", "space_group": "C2/m", "property": "band gap", "method": {"name": "HSE06, without phonons or spin–orbit coupling, but for the values that name the coupling", "program": "dft"}, "notes": ["HSE06's band edges were sought on its k-mesh, at points where the ground state's bands lie at or near their edges, and where its own levels pointed to a narrower gap. So a place that symmetry doesn't fix is usually taken from those bands, and is only rough.", "Coordinates of k are in the reciprocal axes of the conventional cell."], "values": {"band_gap_eV": 0.99, "gap_type": "indirect", "valence_top_at": "zone-boundary point k = (1, 0, 0)", "conduction_bottom_at": "near k = (0.64, 0, −0.07)", "least_direct_gap_eV": 1.03, "least_direct_gap_at": "near k = (0.71, 0, 0)", "band_gap_with_spin_orbit_eV": 0.98}, "structure": {"cell": {"a": 15.193, "b": 4.037, "c": 11.211, "beta": 126.17}, "sites": [["Ca", "4i", 0.1105, 0, 0.4558], ["Ca", "4i", 0.2314, 0, 0.8328], ["Zn", "4i", 0.0904, 0, 0.1544], ["Zn", "4i", 0.4582, 0, 0.1863], ["P", "4i", 0.1159, 0, 0.9626], ["P", "4i", 0.3464, 0, 0.6977], ["P", "4i", 0.4259, 0, 0.3814]], "relaxed_in": "r²SCAN", "starting_structure": "a calculated one, made by putting other elements into a structure from the Materials Project or the Crystallography Open Database and relaxing it with the learned potential PET-OMat"}, "ground_state": {"method": "r²SCAN", "program": "dft", "energy_above_hull_meV_per_atom": 14, "band_gap_eV": 0.6, "magnetic_order": "none"}, "notes_on_the_results": {"notes": ["At their nearest, the two edges' k-points lie 0.22 Å⁻¹ apart.", "The gap with spin–orbit coupling is HSE06's, less the 0.01 eV that the coupling takes from the gap in r²SCAN on this structure."], "on_the_method": {"known_error": "In our tests on 27 semiconductors to which it gave under 1 eV, HSE06 missed the measured gap by 0.2 eV on average."}}, "run_times": {"this_property": ["HSE06 single point with band energies (14 atoms, 81 k-points, bands at 8 k-points): 40 s on 16 vCPUs (AMD EPYC).", "r²SCAN+SOC single point with band energies (14 atoms, 81 k-points, with a search for the band edges over many further k-points): 29 s on 16 vCPUs (AMD EPYC).", "Together these used 18 vCPU-minutes.", "Of these, the runs added for a study of the band edges with spin–orbit coupling (methods run: r²SCAN+SOC) used 7.7 vCPU-minutes.", "A calculation may also rest on runs that weren't added for it."]}}